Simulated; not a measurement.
{"molecule": "Ta(NMe2)3", "what": "How tris(dimethylamido)tantalum ionises, takes up an electron and breaks into ions, in the gas", "formula": "C6H18N3Ta", "ligands": {"NMe2": "dimethylamido"}, "about": "Each species is calculated as one molecule in vacuum, in its lowest form found. Molecules are chosen to fill series, and some have never been made.", "series": ["The ions of M(NMe2)3, in the gas", "The ions of TaX3, in the gas", "The ions of TaCl₃₋ₙ(NMe2)ₙ, in the gas", "The ions of Ta(NMe2)ₙ, in the gas", "Ions by the loss of NMe2 from M(NMe2)3, in the gas", "Ions by the loss of X from TaX3, in the gas", "Ions by the loss of NMe2 from Ta(NMe2)ₙ, in the gas"], "method": {"program": "PySCF 2.15.1, with density fitting. Our own code converges most of its orbitals, by direct minimisation, moves the atoms, and does some of its sums in a faster order.", "structures": "Relaxed in ωB97X-D3(BJ) and def2-TZVP (def2-SVP on C and H past 12 atoms), with core potentials beyond Kr, and with diffuse s and p functions for an anion. Differences of its forces gave the harmonic vibrations. Hirshfeld's charges and spins rest on spherical, spin-restricted Hartree–Fock atoms in their ground configurations, with fractional fillings.", "search": "A neutral's shapes, conformers and spins were searched with the learned potential OrbMol-v2, and then with DFT. Each ion was relaxed in its likely spins, first in def2-SVP, from the neutral's structure, from forms that the potential proposed and, with up to 8 atoms, from stretched and bent ones. NMe2⁺ also started with a hydrogen moved on to the radical's N, O or S. An ion is given in the lowest form that any start reached, even if its bonds changed. Other isomers weren't searched for, and may lie lower.", "energies": "Differences of single points on those structures, with all electrons and scalar relativity (X2C), in x2c-TZVPPall with diffuse s, p and d functions (on H, x2c-TZVPall with a diffuse s). Each electronic state is the lowest found in ωB97X-D3(BJ), and the other methods start from it. Open shells are unrestricted, and so is a singlet where that was found to lower it. The main method is ωB97M-V, whose VV10 term is added after convergence, and B2GP-PLYP is a double hybrid. Each species has the spin that is lowest in ωB97M-V, unless all three other functionals put another lower. PBE0, and r²SCAN more so, tend to spread a hole or an extra electron too widely, which makes such ions too stable. An anion counts only if it holds its electron, in ωB97M-V and at its own structure, since the energy of one that doesn't depends on the basis.", "shared_terms": "Every method's value includes the same spin–orbit shift, from two-component X2C with Boettger's screening, in a split-valence basis, with 30% exact and 70% non-collinear Slater exchange, whose spin part is scaled where a transition metal's spin would otherwise change. In tests that scaling itself lowered a state by up to 0.14 eV (2% of an ionisation energy), and which states had it isn't recorded. The shift can also miss much of a degenerate level's lowering, which matters most in small radicals of heavy metals. Adiabatic values and thresholds are for 0 K, with the same unscaled zero-point energies. Vertical ones have none. An affinity is positive where the anion lies below the neutral.", "neutrals_whose_search_was_refined_in_PBE0-D3(BJ)_in_dft": ["Ta(NMe2)3", "Ta(NMe2)2", "NMe2"]}, "checks_against_measurements": ["On 24 measured vertical ionisation energies of transition metals' compounds (d⁰ and d¹⁰ halides and oxides, metallocenes and two carbonyls), ωB97M-V is off by a mean of 0.22 eV (2.3%), which passes the limit of 5% that was set beforehand, as do its trends. It had no case like this one, so this counts as unchecked.", "On 23 measured adiabatic ionisation energies of transition metals' compounds (small oxides, carbonyls, Cp compounds and three monofluorides), ωB97M-V is off by a mean of 0.22 eV (2.9%), which passes the limit of 5% that was set beforehand, as do its trends. It had no case like this one, so this counts as unchecked.", "On 36 measured adiabatic electron affinities of transition metals' compounds (mostly oxides and carbonyls, with only two halides), ωB97M-V is off by a mean of 0.20 eV (9.8%), which passes the limit of 12% that was set beforehand, as do its trends. It had no case like this one, so this counts as unchecked.", "On 14 measured vertical detachment energies (two thirds of them of metal halides' closed-shell anions), ωB97M-V is off by a mean of 0.13 eV (2.7%), but that is too few to judge. It gave no value for 1 more. Its mean signed error is -2.0%, and its largest is 0.22 eV. Its differences between related molecules are 17% off, and 5 of the 5 that are clearly not zero have the right sign. The other methods' mean errors are PBE0-D3(BJ) 11.1% on 14, r²SCAN-D4 15.0% on 14, B2GP-PLYP-D3(BJ) 5.4% on 14, CCSD(T) 1.2% on 14.", "On 16 measured thresholds of dissociative ionisation (of halomethanes, three hydrides and three carbonyls), ωB97M-V is off by a mean of 0.25 eV (2.1%), which passes the limit of 3% that was set beforehand, as do its trends. It had no case like this one, so this counts as unchecked.", "Vertical affinities and the other thresholds have no check of their own."], "check_of_the_search": "120 of these molecules, of up to 25 atoms, were drawn at random and calculated again from other starts, with twice the search. Of 63 main-group ones, 59 kept their ionisation energies and adiabatic affinity within 0.05 eV (about 0.5% of an ionisation energy), and in 1 a value changed by over 0.2 eV or only one search found the ion. Of 57 with a transition metal, 54 kept their ionisation energies and adiabatic affinity within 0.05 eV (about 0.5% of an ionisation energy), and in none a value changed by over 0.2 eV or only one search found the ion.", "check_in_a_second_code": "Psi4 1.11 repeated ωB97M-V's single points for 56 small molecules drawn at random, from its own first guess and with no search for the electronic state. Of 99 adiabatic ionisation energies and affinities, 88 agree within 0.02 eV (about 0.2% of an ionisation energy, or 1% of an affinity), and 9 differ by over 0.1 eV. In 8 of those Psi4's total energies are the higher, as they would be if it stopped in a higher state. The median difference is 0.3 meV. ", "doubts": ["Some of these results are doubtful; see the notes after them."], "ionisation": {"vertical_ionisation_energy": {"eV": {"ωB97M-V": 5.08, "PBE0-D3(BJ)": 4.87, "r²SCAN-D4": 4.8, "B2GP-PLYP-D3(BJ)": 4.96}, "agreement": "They agree on its sign, and span 0.28 eV (6% of ωB97M-V's).", "of_which_eV": {"spin–orbit": 0.03}}, "adiabatic_ionisation_energy": {"eV": {"ωB97M-V": 4.99, "PBE0-D3(BJ)": 4.81, "r²SCAN-D4": 4.74, "B2GP-PLYP-D3(BJ)": 4.88}, "agreement": "They agree on its sign, and span 0.25 eV (5% of ωB97M-V's).", "of_which_eV": {"zero-point": 0.06, "spin–orbit": 0.01}}, "the_ion's_relaxation_from_the_neutral's_structure_in_ωB97M-V_eV": -0.14, "the_orbital_that_is_emptied_in_ωB97M-V": {"percent_on": {"Ta 5d": 64, "Ta 6s": 32}, "rms_radius_Å": 1.7, "without_that_electron_it_is_a": "doublet"}}, "attachment": {"adiabatic_electron_affinity": {"eV": {"ωB97M-V": -0.15, "PBE0-D3(BJ)": -0.05, "r²SCAN-D4": -0.02, "B2GP-PLYP-D3(BJ)": -0.43}, "agreement": "They leave its sign open, as one is within 0.05 eV of zero, and span 0.41 eV (273% of ωB97M-V's).", "of_which_eV": {"zero-point": 0.11, "spin–orbit": -0.01}}, "anion's_vertical_detachment_energy": {"eV": {"ωB97M-V": 0.25, "PBE0-D3(BJ)": 0.16, "r²SCAN-D4": 0.18, "B2GP-PLYP-D3(BJ)": 0.04}, "agreement": "They leave its sign open, as one is within 0.05 eV of zero, and span 0.21 eV (84% of ωB97M-V's).", "of_which_eV": {"spin–orbit": 0.01}}, "the_extra_electron's_orbital_in_the_relaxed_anion_in_ωB97M-V": {"percent_on": {"Ta 5d": 43, "Ta 6s": 37, "beyond the free atoms' filled and partly filled shells": 12}, "rms_radius_Å": 2.5, "without_that_electron_it_is_a": "triplet"}, "notes": ["At the neutral's structure, Ta(NMe2)3⁻ isn't bound in these calculations, so no vertical affinity is given.", "In ωB97M-V the anion lies above the neutral and a free electron, so it's at best metastable."]}, "breaking": {"a_threshold_is": "The least energy that an electron has to bring, for two parts at rest in their lowest forms. An ion can appear later than that, since no barrier or rate of breaking is calculated, and attachment happens only at the molecule's resonances, which aren't calculated either. A negative threshold means that the step gives out energy. To break a bond into neutrals or an ion pair, an electron usually has to excite the molecule first, which can take several eV more than the energy given. Only the breaks that are listed were calculated, and another, such as one within a ligand or the loss of H2 or HX, may need less.", "breaks": [{"parts": [{"species": "Ta(NMe2)2", "name": "bis(dimethylamido)tantalum", "spins": {"Ta(NMe2)2": "doublet", "Ta(NMe2)2⁺": "singlet", "Ta(NMe2)2⁻": "triplet"}, "in_ωB97M-V_eV": {"adiabatic ionisation energy": 5.77, "adiabatic electron affinity": 0.1}}, {"species": "NMe2", "name": "dimethylaminyl radical", "spins": {"NMe2": "doublet", "NMe2⁺": "singlet", "NMe2⁻": "singlet"}, "in_ωB97M-V_eV": {"adiabatic ionisation energy, to NMe2⁺ (rearranged)": 5.76, "adiabatic electron affinity": 0.47}, "notes": ["NMe2⁺ has 1 stretched or broken C–H bond (1.97 Å) and 1 new N–H contact at a bonding distance (1.02 Å).", "In the search's def2-SVP, the lowest form with the neutral's bonds is a triplet 3.2 eV higher, which may not be a minimum."]}], "thresholds": [{"bond dissociation energy at 0 K": "Ta(NMe2)3 → Ta(NMe2)2 + NMe2", "eV": {"ωB97M-V": 3.67, "PBE0-D3(BJ)": 3.65, "r²SCAN-D4": 3.66, "B2GP-PLYP-D3(BJ)": 3.86}, "agreement": "They agree on its sign, and span 0.21 eV (6% of ωB97M-V's).", "of_which_eV": {"zero-point": -0.13, "spin–orbit": -0.06}}, {"dissociative ionisation": "e⁻ + Ta(NMe2)3 → Ta(NMe2)2⁺ + NMe2 + 2 e⁻", "eV": {"ωB97M-V": 9.45, "PBE0-D3(BJ)": 9.24, "r²SCAN-D4": 9.11, "B2GP-PLYP-D3(BJ)": 9.57}, "agreement": "They agree on its sign, and span 0.46 eV (5% of ωB97M-V's).", "of_which_eV": {"zero-point": -0.1, "spin–orbit": 0.02}, "dissociation_energy_of_Ta(NMe2)3⁺_into_these_in_ωB97M-V_eV": 4.46}, {"dissociative ionisation": "e⁻ + Ta(NMe2)3 → Ta(NMe2)2 + NMe2⁺ (rearranged) + 2 e⁻", "eV": {"ωB97M-V": 9.43, "PBE0-D3(BJ)": 9.53, "r²SCAN-D4": 9.65, "B2GP-PLYP-D3(BJ)": 9.59}, "agreement": "They agree on its sign, and span 0.22 eV (2% of ωB97M-V's).", "of_which_eV": {"zero-point": 0.02, "spin–orbit": -0.06}, "dissociation_energy_of_Ta(NMe2)3⁺_into_these_in_ωB97M-V_eV": 4.44}, {"dissociative attachment": "e⁻ + Ta(NMe2)3 → Ta(NMe2)2⁻ + NMe2", "eV": {"ωB97M-V": 3.58, "PBE0-D3(BJ)": 3.52, "r²SCAN-D4": 3.5, "B2GP-PLYP-D3(BJ)": 3.91}, "agreement": "They agree on its sign, and span 0.41 eV (11% of ωB97M-V's).", "of_which_eV": {"zero-point": -0.2, "spin–orbit": 0.03}, "dissociation_energy_of_Ta(NMe2)3⁻_into_these_in_ωB97M-V_eV": 3.43}, {"dissociative attachment": "e⁻ + Ta(NMe2)3 → Ta(NMe2)2 + NMe2⁻", "eV": {"ωB97M-V": 3.21, "PBE0-D3(BJ)": 3.25, "r²SCAN-D4": 3.26, "B2GP-PLYP-D3(BJ)": 3.39}, "agreement": "They agree on its sign, and span 0.18 eV (6% of ωB97M-V's).", "of_which_eV": {"zero-point": -0.21, "spin–orbit": -0.06}, "dissociation_energy_of_Ta(NMe2)3⁻_into_these_in_ωB97M-V_eV": 3.06}, {"ion pair": "e⁻ + Ta(NMe2)3 → Ta(NMe2)2⁺ + NMe2⁻ + e⁻", "eV": {"ωB97M-V": 8.98, "PBE0-D3(BJ)": 8.84, "r²SCAN-D4": 8.71, "B2GP-PLYP-D3(BJ)": 9.1}, "agreement": "They agree on its sign, and span 0.39 eV (4% of ωB97M-V's).", "of_which_eV": {"zero-point": -0.18, "spin–orbit": 0.02}}]}], "notes": ["In ωB97M-V the lowest dissociative ionisation here is e⁻ + Ta(NMe2)3 → Ta(NMe2)2 + NMe2⁺ (rearranged) + 2 e⁻, at 9.43 eV. Another is lower in PBE0-D3(BJ), r²SCAN-D4 and B2GP-PLYP-D3(BJ).", "Of the thresholds given, the lowest whose ion keeps its own bonds is e⁻ + Ta(NMe2)3 → Ta(NMe2)2⁺ + NMe2 + 2 e⁻, at 9.45 eV.", "In ωB97M-V the lowest dissociative attachment here is e⁻ + Ta(NMe2)3 → Ta(NMe2)2 + NMe2⁻, at 3.21 eV. It's the lowest in the other methods too."]}, "structures": [{"species": "Ta(NMe2)3", "spin": "singlet", "spins_relaxed": ["singlet", "triplet"], "electronic_energies_of_other_low_spins_over_this_one_eV": {"triplet": {"ωB97M-V": 0.34, "PBE0-D3(BJ)": 0.17, "r²SCAN-D4": 0.17, "B2GP-PLYP-D3(BJ)": 0.41}}, "in_ωB97X-D3(BJ)": {"parts": [{"part": "Ta", "count": 1, "Hirshfeld_charge_e": 0.28}, {"part": "NMe2", "count": 3, "distances_Å": {"Ta–N": 1.961}, "Hirshfeld_charge_e": -0.09}], "angles_degrees": {"N–Ta–N": [120]}, "zero_point_energy_eV": 6.708, "atoms_Å": "Ta 0.000 0.000 0.000; C 0.485 2.773 1.058; N 0.895 1.740 0.127; C 2.028 2.110 -0.699; H -0.345 2.419 1.689; H 1.312 3.049 1.738; H 0.153 3.688 0.530; H 1.810 3.019 -1.290; H 2.264 1.308 -1.416; H 2.930 2.305 -0.087; C -2.754 0.910 0.800; N -1.840 -0.205 0.647; C -2.410 -1.486 1.017; H -2.283 1.847 0.460; H -3.063 1.041 1.855; H -3.664 0.766 0.189; H -3.273 -1.747 0.374; H -1.658 -2.286 0.926; H -2.753 -1.482 2.068; C 2.389 -1.617 -0.852; N 0.944 -1.535 -0.773; C 0.260 -2.691 -1.319; H 2.737 -1.672 -1.902; H 2.768 -2.507 -0.316; H 2.854 -0.736 -0.381; H -0.832 -2.552 -1.276; H 0.523 -2.846 -2.382; H 0.514 -3.614 -0.763"}}, {"species": "Ta(NMe2)3⁺", "spin": "doublet", "⟨S²⟩_in_ωB97M-V": 0.76, "starts_relaxed": {"by the learned potential": 28, "by DFT": 2}, "in_ωB97X-D3(BJ)": {"parts": [{"part": "Ta", "count": 1, "Hirshfeld_charge_e": 0.69, "Hirshfeld_spin": 0.96}, {"part": "NMe2", "count": 3, "distances_Å": {"Ta–N": 1.927}, "Hirshfeld_charge_e": 0.1, "Hirshfeld_spin": 0.01}], "angles_degrees": {"N–Ta–N": [119]}, "zero_point_energy_eV": 6.771, "atoms_Å": "Ta 0.000 0.000 0.000; C 0.365 2.675 0.767; N 0.939 1.676 -0.141; C 2.052 2.174 -0.940; H -0.427 2.226 1.394; H 1.135 3.055 1.457; H -0.073 3.520 0.209; H 1.736 3.059 -1.517; H 2.390 1.409 -1.653; H 2.898 2.460 -0.294; C -2.874 1.056 0.662; N -1.864 0.021 0.488; C -2.362 -1.340 0.714; H -2.466 2.043 0.406; H -3.235 1.078 1.703; H -3.732 0.862 -0.002; H -3.139 -1.610 -0.020; H -1.541 -2.077 0.635; H -2.774 -1.436 1.731; C 2.153 -1.448 -1.073; N 0.695 -1.535 -0.934; C 0.114 -2.727 -1.538; H 2.452 -1.375 -2.132; H 2.635 -2.328 -0.619; H 2.545 -0.562 -0.540; H -0.982 -2.701 -1.472; H 0.388 -2.782 -2.605; H 0.481 -3.637 -1.036"}}, {"species": "Ta(NMe2)3⁻", "spin": "doublet", "⟨S²⟩_in_ωB97M-V": 0.79, "spins_relaxed": ["doublet", "quartet"], "electronic_energies_of_other_low_spins_over_this_one_eV": {"quartet": {"ωB97M-V": 0.43, "PBE0-D3(BJ)": 0.26, "r²SCAN-D4": 0.31, "B2GP-PLYP-D3(BJ)": 0.28}}, "starts_relaxed": {"by the learned potential": 56, "by DFT": 5}, "in_ωB97X-D3(BJ)": {"parts": [{"part": "Ta", "count": 1, "Hirshfeld_charge_e": 0.12, "Hirshfeld_spin": 0.91}, {"part": "NMe2", "count": 2, "distances_Å": {"Ta–N": 2.014}, "Hirshfeld_charge_e": -0.36, "Hirshfeld_spin": 0.01}, {"part": "NMe2", "count": 1, "distances_Å": {"Ta–N": 2.05}, "Hirshfeld_charge_e": -0.4, "Hirshfeld_spin": 0.06}], "angles_degrees": {"N–Ta–N": [106, 138]}, "zero_point_energy_eV": 6.596, "atoms_Å": "Ta 0.000 0.000 0.000; C 2.284 -0.298 -1.742; N 0.867 -0.601 -1.715; C 0.424 -1.320 -2.874; H 2.906 -1.221 -1.757; H 2.568 0.281 -0.844; H 2.569 0.319 -2.619; H -0.650 -1.545 -2.787; H 0.577 -0.740 -3.812; H 0.963 -2.287 -2.999; C -1.913 0.801 2.040; N -1.863 0.141 0.752; C -3.147 -0.327 0.315; H -0.909 1.167 2.322; H -2.586 1.684 2.039; H -2.257 0.113 2.845; H -3.050 -0.839 -0.655; H -3.598 -1.048 1.034; H -3.877 0.505 0.190; C 2.104 0.083 2.275; N 1.171 -0.715 1.523; C 1.160 -2.089 1.958; H 1.869 0.103 3.365; H 3.153 -0.286 2.186; H 2.082 1.125 1.910; H 0.435 -2.663 1.357; H 2.155 -2.580 1.847; H 0.871 -2.194 3.030"}}], "notes_on_the_results": {"doubts": ["In the reference determinant of B2GP-PLYP-D3(BJ), Ta(NMe2)3⁻ is a mixture of spins (⟨S²⟩ is 1.46, against 0.75 for a pure doublet), which makes B2GP-PLYP-D3(BJ) less sure.", "In B2GP-PLYP-D3(BJ), Ta(NMe2)3⁻ slid away from the electronic state that it started in.", "The methods disagree on the spin of Ta(NMe2)2⁺: the triplet is lower in PBE0-D3(BJ) and r²SCAN-D4, by up to 0.04 eV. The relaxed Ta(NMe2)2⁺ is taken as the singlet in every method.", "In ωB97M-V, Ta(NMe2)2⁺ is a mixture of spins (⟨S²⟩ is 0.69, against 0.00 for a pure singlet), and no energy is corrected for that.", "In the reference determinant of B2GP-PLYP-D3(BJ), Ta(NMe2)2⁻ is a mixture of spins (⟨S²⟩ is 2.29, against 2.00 for a pure triplet), which makes B2GP-PLYP-D3(BJ) less sure."]}, "run_times": ["ωB97X-D3(BJ) relaxations of a neutral species, with its vibrations, and its single points in four functionals and with spin–orbit coupling, and its ions at that structure, its Hartree–Fock orbitals and its dipole in small fields, in PySCF (28 atoms): 3,429 s on 16 vCPUs (AMD EPYC).", "search over the ions' shapes, conformers and spins, with the learned potential OrbMol-v2, 3 runs (9 to 28 atoms): 78 to 382 s each on 4 vCPUs (AMD EPYC).", "ωB97X-D3(BJ) relaxations of a cation, with its vibrations, and its single points in four functionals and with spin–orbit coupling, in PySCF (28 atoms): 2,275 s on 16 vCPUs (AMD EPYC).", "ωB97X-D3(BJ) relaxations of an anion, with its vibrations, and its single points in four functionals and with spin–orbit coupling, in PySCF (28 atoms): 5,453 s on 16 vCPUs (AMD EPYC).", "ωB97X-D3(BJ) relaxations of a neutral species, with its vibrations, and its single points in four functionals and with spin–orbit coupling, and its ions at that structure, its Hartree–Fock orbitals and its dipole in small fields, in PySCF (19 atoms): 2,994 s on 8 vCPUs (AMD EPYC).", "ωB97X-D3(BJ) relaxations of a cation, with its vibrations, and its single points in four functionals and with spin–orbit coupling, in PySCF (19 atoms): 2,533 s on 8 vCPUs (AMD EPYC).", "ωB97X-D3(BJ) relaxations of an anion, with its vibrations, and its single points in four functionals and with spin–orbit coupling, in PySCF (19 atoms): 3,852 s on 8 vCPUs (AMD EPYC).", "ωB97X-D3(BJ) relaxations of a neutral species, with its vibrations, and its single points in four functionals and with spin–orbit coupling, and its ions at that structure, its Hartree–Fock orbitals and its dipole in small fields, in PySCF (9 atoms): 333 s on 4 vCPUs (AMD EPYC).", "ωB97X-D3(BJ) relaxations of a cation, with its vibrations, and its single points in four functionals and with spin–orbit coupling, in PySCF (9 atoms): 185 s on 4 vCPUs (Intel Xeon).", "ωB97X-D3(BJ) relaxations of an anion, with its vibrations, and its single points in four functionals and with spin–orbit coupling, in PySCF (9 atoms): 236 s on 4 vCPUs (AMD EPYC)."]}